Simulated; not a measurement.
{"formula": "Dy", "space_group": "P6_3/mmc", "property": "the elastic constants, and the bulk, shear and Young's moduli", "method": {"name": "small strains, starting from the crystal as relaxed in optB88-vdW", "program": "VASP 6.6.1", "run_in": "optB88-vdW", "as_run": ["VASP strained the relaxed crystal, in optB88-vdW."], "in_general": "The cell is strained slightly along each independent direction, its atoms are relaxed, and the elastic constants are read from the stresses, in the ground state's own method and magnetic order. The moduli are Hill's means for a dense polycrystal at 0 K. They say how a perfect crystal gives at first, and nothing of when it yields or breaks. Our DFT code, VASP or ABINIT gives the forces and stresses, and our own scripts fit the constants to them. Outside our DFT code they also relax the atoms, and they correct VASP's stress for its cutoff.", "caveats": ["Our PAW files hold the 4f electrons of Dy in the core, as those of a trivalent ion, so its 4f moments and levels are left out unless a method treats that shell by name."]}, "notes": ["VASP strained the relaxed crystal, in optB88-vdW."], "structure": {"cell": {"a": 3.569, "c": 5.575}, "sites": [["Dy", "2c", "1/3", "2/3", 0.25]], "relaxed_in": "optB88-vdW", "starting_structure": "a measured one from the Crystallography Open Database"}, "values": {"bulk_modulus_in_GPa": 43, "shear_modulus_in_GPa": 25, "Young's_modulus_in_GPa": 63}, "notes_on_the_results": {"notes": ["Elastic constants in GPa (atoms relaxed under strains of about 2%, x along a and y in the plane of a and b): C₁₁ = 73.1, C₁₂ = 22.9, C₁₃ = 27.1, C₃₃ = 87.8, C₄₄ = 23.6.", "A polycrystal, by Hill's mean: bulk modulus 42.9 GPa, shear modulus 24.9 GPa, Young's modulus 62.5 GPa, Poisson's ratio 0.26."]}, "run_times": {"this_calculation": ["The learned potential PET-OMat, finite-difference Hessian to precondition DFT's relaxation, 4 runs (2 atoms): 1 to 12 s each on 4 vCPUs (AMD EPYC), summing to 25 s.", "VASP, optB88-vdW relaxation in a fixed cell for the elastic constants, 4 runs (2 atoms, 7,935 k-points): from 62 s (1 step) to 5.7 min (3 steps) on 16 vCPUs, summing to 12 min.", "Together these used 3.3 vCPU-hours."]}}